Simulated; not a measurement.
{"formula": "LaV2Al20", "space_group": "Fd-3m", "property": "relaxed structure and ground state", "method": {"name": "r²SCAN", "program": "VASP 6.6.1", "in_general": "The crystal is relaxed with density functional theory in VASP, a plane-wave PAW code, using r²SCAN, a meta-GGA functional, with spin. DFT starts from a learned potential's guess (PET-MAD or PET-OMat) where that lies near the starting structure, and from the starting structure too where the guess goes far. A few collinear magnetic orders are tried wherever a moment survives, and the relaxation keeps the starting symmetry unless such an order lowers it. All this is at 0 K, for perfectly ordered crystals, without zero-point energy, spin–orbit coupling, a Hubbard U or long-range dispersion forces. VASP gives the energies, forces and stresses, and our own optimiser moves the atoms and the cell, with the stress corrected for the finite cutoff."}, "structure": {"origin_choice": 2, "cell": {"a": 14.476}, "sites": [["La", "8a", 0.125, 0.125, 0.125], ["V", "16d", 0.5, 0.5, 0.5], ["Al", "16c", 0, 0, 0], ["Al", "48f", 0.4874, 0.125, 0.125], ["Al", "96g", 0.0584, 0.0584, 0.3269]], "relaxed_in": "r²SCAN", "starting_structure": "a measured one from the Crystallography Open Database", "before_relaxation": {"space_group": "Fd-3m", "origin_choice": 2, "cell": {"a": 14.623}, "sites": [["La", "8a", 0.125, 0.125, 0.125], ["V", "16d", 0.5, 0.5, 0.5], ["Al", "16c", 0, 0, 0], ["Al", "48f", 0.4871, 0.125, 0.125], ["Al", "96g", 0.0586, 0.0586, 0.3264]]}}, "values": {"volume_Å3_per_atom": 16.49, "density_g_per_cm3": 3.42, "formation_energy_eV_per_atom": -0.223, "cohesive_energy_eV_per_atom": 3.93, "band_gap_eV": 0.0, "magnetic_order": "none"}, "measured": ["Measured at 293 K: a = 14.623 Å (Kangas et al., Journal of Solid State Chemistry, 2012; COD 1562867). The relaxed volume is 3.0% smaller. In the measured cell, the relaxed fractional coordinates put every atom within 0.01 Å of its measured place."], "notes_on_the_results": {"notes": ["Relaxed LaV₂Al₂₀: space group Fd-3m, 46 atoms in the primitive cell, 16.49 Å³ per atom, 3.42 g/cm³", "Neighbours: La has 16 Al (4 at 3.13 and 12 at 3.23 Å). V has 12 Al (6 at 2.57 and 6 at 2.78 Å) [icosahedron]. Al1 has 12 Al at 3.11 Å and 2 La at 3.13 Å. Al2 has 2 V at 2.57 Å and 10 Al (2 at 2.69 and 8 at 2.82 Å). Al3 has 10 Al at 2.69 to 3.11 Å, 1 V at 2.78 Å and 1 La at 3.23 Å.", "Formation energy: −0.223 eV per atom, from double hcp La (space group P6_3/mmc), bcc V (space group Im-3m) and fcc Al (space group Fm-3m).", "Magnetism: no moments survive from a start with parallel spins.", "Band gap (r²SCAN): none, so it is a metal. The density of states at the Fermi level, averaged over about 0.1 eV, is 0.32 per eV per atom."]}, "run_times": {"this_calculation": ["The learned potential PET-OMat, first guess at the structure, which DFT may not use (46 atoms): 14 s on 4 vCPUs (AMD EPYC).", "VASP, r²SCAN single point (46 atoms, 2×2×2 k-mesh, spin-polarised, light settings): 15 min on 4 vCPUs (AMD EPYC).", "VASP, r²SCAN single point (46 atoms, 4×4×4 k-mesh): 10 min on 16 vCPUs (AMD EPYC).", "The learned potential PET-OMat, finite-difference Hessian to precondition DFT's relaxation, 2 runs (46 atoms): 9 to 13 s each on 4 vCPUs.", "VASP, r²SCAN relaxation, 2 runs (46 atoms): 12 min (3×3×3 k-mesh, 2 steps) and 28 min (4×4×4 k-mesh, 3 steps) on 16 vCPUs (AMD EPYC).", "VASP, r²SCAN single point with band energies (46 atoms, 4×4×4 k-mesh, bands at 20 k-points): 24 min on 16 vCPUs (AMD EPYC).", "Together these used 21 vCPU-hours."]}}